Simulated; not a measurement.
{"formula": "CeP", "space_group": "Fm-3m", "property": "phonon-limited electrical resistivity", "method": {"name": "An attempt at harmonic phonons and their coupling to each spin's electrons by linear response in PBEsol, without spin–orbit coupling, and then at the Boltzmann equation with the spins held as they came out, whose result our own script scales to the converged plasma energies", "program": "dft"}, "notes": ["Magnons and disorder of the spins are left out. They add to the resistivity and mix the two spins' currents, the more so the nearer the ordering temperature is, which isn't calculated here. PBEsol treats the f electrons of Ce as ordinary band electrons, which is wrong where they are nearly localised. Spin–orbit coupling, which mixes the spins, is left out too, and may matter with Ce.", "The second relaxation and the linear response have no dispersion forces.", "These numbers are for spins that are held in order, which can itself make directions differ. If the real crystal orders only below 300 K, or not at all, then at 300 K its current isn't polarised, and any disordered moments may scatter more than the phonons do.", "It's in PBEsol since we don't run r²SCAN's linear response on magnets.", "The remaining notes are on the crystal's structure and ground state.", "r²SCAN leaves the 4f electron of trivalent Ce at the Fermi level, which can make an insulator a metal. A partly filled 4f shell has several states in r²SCAN, and a calculation can end in one that is up to 0.1 eV per atom above the lowest.", "r²SCAN+rVV10 can give a metal moments that are too large, or that the real one lacks, and can choose the wrong order."], "caution": "Some of these results are doubtful; see the notes after them.", "structure": {"cell": {"a": 5.895}, "sites": [["Ce", "4a", 0, 0, 0], ["P", "4b", 0.5, 0.5, 0.5]], "relaxed_in": "r²SCAN+rVV10", "starting_structure": "a measured one from the Crystallography Open Database"}, "values": {"resistivity_300K_microohm_cm": null}, "measured": ["The measured Néel temperature is 10.2 K, from the heat capacity (Matsushita et al., Solid State Communications, 1992)."], "ground_state": {"method": "r²SCAN+rVV10", "program": "dft", "energy_above_hull_meV_per_atom": 0, "magnetic_order": "ferromagnetic", "kind_of_order_is_decided_in_this_method": false}, "notes_on_the_results": {"notes": ["No value is given. PBEsol loses or turns 61% of its moments, so the response would be of another state than the ground state's. Either state may be the real one.", "Its moments change by 45% with the smearing and k-points of the linear response, so they are too fragile for it. The run's numbers follow all the same. They may be far off.", "The DFT code relaxed the crystal again in PBEsol, starting from the ground state's magnetic order, where its volume is 8.9% smaller. The moments within its atoms' spheres are 61% below the ground state's, and its net moment is 0.38 μB per formula unit, against the ground state's 0.88. Linear response gave its harmonic phonons and their coupling to each spin's electrons, on a mesh that stands for a supercell 16 Å wide.", "With the spins held as they came out, the Boltzmann equation gives a perfect crystal 11.7 μΩ cm from phonons at 300 K. The mean free path, weighted by the current, is 12.8 nm.", "Carriers, in PBEsol: those of the majority spin have a plasma energy of 1.63 eV and 1.47 states per eV per atom, with λ = 0.045 and λ_tr = 0.046. Those of the minority have a plasma energy of 2.23 eV and 0.41 states per eV per atom, with λ = 0.11 and λ_tr = 0.11. λ_tr counts each collision by how much it turns the current.", "By Ziman's formula, each spin's conductivity goes as its plasma energy squared over λ_tr. If only phonons scatter, and no collision flips a spin, the current's spin polarisation is then +12%.", "By Drude's formula, the resistivity is scaled from the plasma energies on the Fermi surface's mesh to the converged ones. On half as many points along each axis of that mesh, it differs by 5%. For any spin that carries much of the current, the full mesh's density of states is within 3% of the converged one. The phonons' own mesh wasn't refined.", "The remaining notes are on the crystal's structure and ground state.", "The magnetic order is undecided, since the lowest states are too close to rank with confidence."], "on_the_method": {"known_error": "It leaves out magnons and disorder of the spins, and in our tests it gave 0.24 to 0.79 times the measured resistivities of seven magnets that are ordered at 300 K, and Fe's current a polarisation of 21%, against 77% measured in a film (arXiv:2412.20531), but no crystal in those tests has f electrons among its bands. Those runs had passed the checks that this one failed."}}, "run_times": {"this_property": ["PBEsol single point (2 atoms, 6×6×6 k-mesh, spin-polarised): 4 s on 4 vCPUs (Intel Xeon).", "PBEsol relaxation, 2 runs (2 atoms, spin-polarised): 7 s (12×12×12 k-mesh, 5 steps) and 14 s (17×17×17 k-mesh, 4 steps) on 4 vCPUs (Intel Xeon).", "PBEsol DFPT electron–phonon coupling with its ground state and Boltzmann resistivity (2 atoms, 12×12×12 k-mesh, 4×4×4 q-mesh, 30×30×30 fine k- and q-mesh, spin-polarised): 6.7 min on 16 vCPUs (AMD EPYC).", "Together these used 1.8 vCPU-hours."]}}